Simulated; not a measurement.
{"formula": "C15H7BBr4F2N2", "space_group": "C2/c", "property": "Bader charges", "method": {"name": "r²SCAN+rVV10, with Bader's analysis of the density", "program": "our DFT code", "known_error": "In our tests on over 100 crystals, our DFT code's and VASP's mean charges of an element differed by 0.01 e in the median, and by about 0.3 e at most, in perchlorates, where our DFT code's match a calculation with all the electrons."}, "notes": ["Sites are numbered by element in the order of the structure's list, and are given only where an element's atoms differ by 0.05 e or more.", "A Bader charge is not an oxidation state: in a salt it's usually smaller, and in an alloy it also counts how the atoms share the space.", "Our own script averages the atoms' charges, and gives any maximum of the density on a bond between two like atoms of a non-metal or metalloid to those atoms."], "caution": "The crystal's structure or ground state is in some doubt; see the notes after the results.", "structure": {"cell": {"a": 18.638, "b": 11.18, "c": 7.875, "beta": 100.54}, "sites": [["C", "4e", 0, 0.0476, 0.25], ["C", "4e", 0, 0.6663, 0.25], ["C", "4e", 0, 0.797, 0.25], ["C", "8f", 0.0552, 0.015, 0.6918], ["C", "8f", 0.0555, 0.139, 0.6911], ["C", "8f", 0.0655, 0.3973, 0.8017], ["C", "8f", 0.1353, 0.3567, 0.8801], ["C", "8f", 0.1358, 0.4432, 0.3541], ["C", "8f", 0.1791, 0.4572, 0.9129], ["H", "4e", 0, 0.1442, 0.25], ["H", "8f", 0.0974, 0.0334, 0.1421], ["H", "8f", 0.0967, 0.1871, 0.6379], ["H", "8f", 0.1509, 0.2657, 0.9131], ["B", "4e", 0, 0.3949, 0.25], ["N", "8f", 0.0674, 0.4788, 0.2896], ["Br", "8f", 0.1655, 0.2851, 0.3571], ["Br", "8f", 0.2236, 0.036, 0.9751], ["F", "8f", 0.0032, 0.3242, 0.1074]], "relaxed_in": "r²SCAN+rVV10", "starting_structure": "a measured one from the Crystallography Open Database"}, "values": {"mean_charges_e": {"C": 0.11, "H": 0.08, "B": 2.43, "N": -1.5, "Br": 0.0, "F": -0.86}, "charges_of_unlike_sites_e": {"C1": -0.03, "C2": 0.08, "C3": 0.01, "C4": -0.04, "C5": -0.04, "C6": 0.43, "C7": 0.02, "C8": 0.5, "C9": -0.06, "H1": 0.11, "H2": 0.05, "H3": 0.07, "H4": 0.12, "Br1": 0.04, "Br2": -0.04}, "mean_basin_volumes_Å3": {"C": 10.3, "H": 6.4, "B": 1.2, "N": 12.4, "Br": 36.1, "F": 15.0}}, "ground_state": {"method": "r²SCAN+rVV10", "program": "our DFT code", "energy_above_hull_meV_per_atom": 290, "magnetic_order": "none"}, "notes_on_the_results": {"notes": ["The remaining notes are on the crystal's structure and ground state.", "Its volume ends 6% smaller than in the measured structure from which it began. The calculation leaves out thermal and zero-point expansion.", "In our tests on crystals of molecules, so narrow a gap in r²SCAN+rVV10 was typically 25 to 40% narrower than HSE06's, which may itself be too narrow."]}, "run_times": {"this_property": ["Our DFT code, r²SCAN+rVV10 single point with Bader charges (62 atoms, 50 k-points): 76 s on 16 vCPUs (Intel Xeon)."]}}